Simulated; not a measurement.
{"formula": "C28H32B2N8O2S4U", "space_group": "P-1", "property": "refractive index and optical absorption", "method": {"name": "r²SCAN+rVV10 by independent particles, moved to HSE06's gap, without excitons, local fields, phonons or spin–orbit coupling", "program": "dft", "known_error": "In our tests on three crystals of molecules or rare-gas atoms the refractive index was 6 to 9% too high, partly because their relaxed cells are denser than the measured ones."}, "notes": ["The onsets rest on HSE06's gap, which is too narrow in such crystals, and leave out excitons, which lower a real edge and so take back much of that error, or reverse it. In our two tests, that gap lay 0.3 and 0.4 eV above the measured edge of absorption.", "The remaining notes are on the crystal's structure and ground state.", "With spin–orbit coupling a gap in r²SCAN+rVV10 is usually too narrow, so it needn't be nearer the real one than the gap without."], "caution": "Some of these results are doubtful; see the notes after them.", "structure": {"cell": {"a": 7.455, "b": 8.505, "c": 13.089, "alpha": 83.58, "beta": 79.43, "gamma": 79.69}, "sites": [["N", "2i", 0.1146, 0.9873, 0.3004], ["N", "2i", 0.1586, 0.8669, 0.7015], ["N", "2i", 0.2824, 0.5361, 0.9769], ["N", "2i", 0.3272, 0.6614, 0.8213], ["H", "2i", 0.1217, 0.6808, 0.6133], ["H", "2i", 0.1184, 0.5577, 0.1246], ["H", "2i", 0.1372, 0.5637, 0.4447], ["H", "2i", 0.1406, 0.3999, 0.615], ["H", "2i", 0.2249, 0.1368, 0.3871], ["H", "2i", 0.2408, 0.3121, 0.934], ["H", "2i", 0.248, 0.786, 0.2258], ["H", "2i", 0.2723, 0.373, 0.1069], ["H", "2i", 0.2977, 0.7918, 0.3535], ["H", "2i", 0.296, 0.469, 0.736], ["H", "2i", 0.3589, 0.5517, 0.1199], ["H", "2i", 0.3644, 0.4832, 0.2918], ["H", "2i", 0.3955, 0.9172, 0.2471], ["H", "2i", 0.3853, 0.1662, 0.6305], ["H", "2i", 0.3785, 0.9086, 0.5217], ["H", "2i", 0.4178, 0.8972, 0.7582], ["U", "1a", 0, 0, 0], ["B", "2i", 0.3548, 0.7928, 0.7285], ["C", "2i", 0.049, 1.0029, 0.7333], ["C", "2i", 0.0608, 0.7913, 0.6476], ["C", "2i", 0.1088, 0.1189, 0.3539], ["C", "2i", 0.2426, 0.4591, 0.4523], ["C", "2i", 0.2453, 0.3692, 0.5477], ["C", "2i", 0.2563, 0.5024, 0.0894], ["C", "2i", 0.2742, 0.8623, 0.2809], ["C", "2i", 0.2663, 0.4316, 0.9075], ["C", "2i", 0.2934, 0.5101, 0.8112], ["C", "2i", 0.3192, 0.6764, 0.9239], ["C", "2i", 0.3733, 0.4136, 0.3659], ["C", "2i", 0.3832, 0.2372, 0.5564], ["C", "2i", 0.4845, 0.8045, 0.53], ["C", "2i", 0.4877, 0.7202, 0.6282], ["O", "2i", 0.079, 0.1567, 0.0512], ["S", "2i", 0.1015, 0.1434, 0.8032], ["S", "2i", 0.3563, 0.8375, 0.9812]], "relaxed_in": "r²SCAN+rVV10", "starting_structure": "a measured one from the Crystallography Open Database"}, "values": {"refractive_index_at_long_wavelengths": 1.81, "electronic_permittivity": 3.27, "refractive_index_at_589_nm": 1.87, "refractive_index_at_589_nm_by_polarisation": {"at 28° from a": 1.76, "at 44° from c": 1.86, "at 46° from c": 1.97}, "birefringence_at_long_wavelengths": 0.174, "birefringence_at_589_nm": 0.208, "abbe_number": null, "onset_of_direct_absorption_at_1_per_μm_eV": 3.14, "onset_above_band_gap_eV": 0.4, "onset_of_direct_absorption_at_10_per_μm_eV": 3.51, "direct_absorption_at_589_nm_per_μm": 0, "efficiency_of_an_ideal_solar_cell_0.5_μm_thick_by_direct_absorption_percent": 3.1}, "ground_state": {"method": "r²SCAN+rVV10", "program": "dft", "energy_above_hull_meV_per_atom": 216, "magnetic_order": "none"}, "notes_on_the_results": {"notes": ["Every transition is moved up by 1.21 eV, which makes the least direct gap 2.74 eV, as in HSE06. That is also its band gap.", "The transition across r²SCAN+rVV10's least direct gap, at Γ, is forbidden or nearly so: its Kane energy 2|p|²/m is under 0.01 eV. The first transition at that point whose mean Kane energy is 1 eV or more lies 2.91 eV higher.", "Direct absorption that is under 1 per μm, but can still matter in a thick piece, begins at the least direct gap of 2.74 eV.", "Some polarisation reaches 1 per μm at 3.12 eV, and at 3.49 eV all of them do, a spread of 0.37 eV. The first polarisation lies at 27° from b and the last at 27° from a, 61° apart.", "Up to 10 eV, the mean ε₂, smoothed by 0.1 eV, has 5 peaks, of which the lowest in energy and the most prominent are 1.8 at 3.6 eV, 5.0 at 6.5 eV, 2.0 at 7.6 eV and 2.6 at 8.6 eV.", "The mean index rises by 0.0514 from 656 to 486 nm, for an Abbe number of 16.8, which doesn't count, since the crystal absorbs at or near those wavelengths.", "Sunlight (AM1.5G) offers 3.6 mA/cm² above the band gap of 2.74 eV, of which a film 500 nm thick on a mirror, with no reflection at its front, absorbs 1.4. With only the radiative loss of a perfect absorber with that gap, a film's efficiency would be 3.1%.", "Local fields, which are strong in a molecule or a molecular ion, would lower the index most along its bonds, and can halve the birefringence, though they hardly changed a carbonate's. With an empty 5f shell, the real absorption can begin far under HSE06's gap. UO₃'s begins about 1 eV under it (Wei et al., Chem. Sci. 16, 6744, 2025), and uranyl salts absorb from 2.5 eV (Skrodzki et al., Sci. Rep. 8, 11629, 2018), though our HSE06 gives UO₂F₂ a gap of 5.0 eV. If p, d or f levels of uranium form a band edge, spin–orbit coupling mixes them, which can brighten a weak or forbidden transition, though not one that parity forbids, and can shrink the spread between polarisations. r²SCAN+rVV10 misplaces the f levels of uranium, so the transitions from or to them are unreliable.", "Spin–orbit coupling, which is left out, narrows the least direct gap by 0.21 eV, and may move the onsets by as much.", "The remaining notes are on the crystal's structure and ground state.", "In our tests on crystals of molecules, so narrow a gap in r²SCAN+rVV10 was typically 25 to 40% narrower than HSE06's, which may itself be too narrow."]}, "run_times": {"this_property": ["HSE06 single point with band energies (77 atoms, 12 k-points, bands at 6 k-points): 10 min on 32 vCPUs (Intel Xeon).", "r²SCAN+rVV10 single point with independent-particle optics (77 atoms, 24 k-points, 12-point k-mesh for the optics, 322 bands, k·p interpolation between the k-points): 37 s on 16 vCPUs (AMD EPYC).", "r²SCAN+rVV10 single point with independent-particle optics (77 atoms, 24 k-points, 1 k-point for the optics, 113 empty bands): 73 s on 16 vCPUs (Intel Xeon).", "Together these used 5.8 vCPU-hours."]}}